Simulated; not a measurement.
{"material": "amorphous SiO₂/largely crystalline HfO₂ with an oxide layer of 75% Ta and 25% Sn", "family": "dipole layers between amorphous silica and largely crystalline hafnia", "design": {"dopant": "Ta", "codopant": "Sn", "share": 25}, "added_cations_1e14_per_cm2": {"Sn": 1.81, "Ta": 5.44}, "method": "Learned potentials made this structure. NEP89 quenched the two films, and PET-MAD relaxed them, and then, with every mass set to 25 u, melted the middle of the stack at 5000 K, held it at 3200 K for 4.5 ps, cooled it to 1400 K in 9 ps and then to 100 K, and relaxed it. r²SCAN at 500 eV (PAW, Γ point, dipole correction) then relaxed it for up to 12 steps, towards 0.12 eV/Å. Atoms tagged 0 stayed where the potentials put them, and those tagged 2 moved as one body. The undoped stacks' and crystalline oxides' values were calculated beforehand in the DFT code, with the same PAW files. A threshold shift is the vacuum step of a blank, which is the same stack with a layer of HfO₂, less this stack's.", "check_against_measurements": "This method missed its check: for six elements, differences between mean shifts were 0.32 V off, where 0.25 was allowed and predicting no change gives 0.44. That supports a large change's direction, and not its size. The other quantities are unchecked. No measured shift was compared for Sn.", "limits": "There is no silicon channel, gate metal or fixed charge, and the layer was put at the interface by hand. The potentials have no explicit long-range electrostatics. PET-MAD's energies favour large dipoles more than r²SCAN's do, so it probably exaggerates differences between layers. The slab's free faces can set its gap. The melt's height is fixed by an assumed volume for each oxide, which the added thickness mostly repeats.", "note": "This is one small glass. Its step scatters from glass to glass by 0.6 to 1.2 V, depending on the layer, so only the mean of many is a prediction. A state's shares are as the DFT code divides it among the atoms, and another division would give other shares.", "zero_of_the_shifts": "The blank only adds HfO₂ to HfO₂, which should shift nothing, yet its vacuum step lies 0.26 ± 0.05 V from that of the stack with no layer, for an unknown cause. So the zero of these shifts is unsure by about that much, and those from the blank were mostly more negative than the measured ones. This layer's mean shift is negative from the blank and positive from the stack with no layer, so the calculation doesn't show which way it moves a threshold.", "threshold_shift_of_all_cells_V": {"mean": -0.155, "standard_error": 0.073, "cells": 118, "mean_from_the_stack_with_no_layer": 0.145}, "r2SCAN": {"vacuum_step_hafnia_less_silica_eV": -2.361, "slab_gap_eV": 3.504, "highest_filled_state_shares": {"O": 0.95, "Si": 0.02, "Hf": 0.01, "Sn": 0.0, "Ta": 0.02}, "lowest_empty_state_shares": {"O": 0.43, "Si": 0.0, "Hf": 0.54, "Sn": 0.01, "Ta": 0.01}, "threshold_shift_V": 1.022, "largest_force_left_eV_per_angstrom": 0.12, "dopants": {"Sn": {"effective_coordination_number": 5.36, "oxygen_bond_angstrom": 2.06, "share_of_its_oxygens_on_Si": 0.22, "share_of_its_oxygens_on_Hf": 0.44}, "Ta": {"effective_coordination_number": 5.04, "oxygen_bond_angstrom": 1.94, "share_of_its_oxygens_on_Si": 0.25, "share_of_its_oxygens_on_Hf": 0.46}}, "Si_O_Si_bridges": 44, "oxygens_on_one_Si": 8, "O_O_bonds": 0}, "structure_from_the_learned_potentials": {"cell_angstrom": [10.5, 10.5, 30.0], "elements": "O Si O O O O Si O O O Si O O O Si O O Si O Si O Si O O O Si O Si Si O Si Si O O O O Si O O O O O Si O O O O O Si Si Si Si O O O O O O O O Si O O Si Si Si O O Si O Si O Hf O O O Hf Hf Hf O O O Hf Hf O O O Hf Hf O O Hf O O O O Hf O O Hf Hf Hf O O O O O O Hf O Hf O O O O O Hf O Hf Hf O Hf O Hf O O O O O O Hf O Hf O O O O O Hf Hf O O O O O Sn O O O O O O O Sn O O Ta O O Ta O Ta Ta Ta O O O O O O Ta", "tags": "101011110110010110111010100010111101110000100001001010100100000101101100222222211122122112121111122112221122211121212121212121212211221212111211111111111111111111111111111", "positions_angstrom": [[5.552, 4.408, 14.783], [9.276, 6.598, 9.062], [1.608, 10.13, 10.589], [2.996, 5.014, 5.345], [5.212, 2.031, 13.611], [7.431, 9.424, 10.424], [8.33, 2.725, 12.104], [10.321, 9.788, 12.293], [1.563, 6.036, 7.076], [8.371, 6.561, 10.417], [0.263, 0.324, 11.11], [9.256, 2.443, 7.63], [2.486, 1.594, 9.07], [8.471, 8.018, 12.379], [8.118, 1.306, 7.519], [9.558, 0.358, 10.02], [3.233, 6.436, 11.513], [5.619, 5.34, 8.616], [3.679, 1.014, 11.516], [2.936, 0.423, 10.146], [7.114, 3.611, 12.721], [3.418, 9.474, 7.6], [9.357, 7.694, 19.219], [8.483, 7.932, 8.544], [0.537, 3.309, 14.878], [4.455, 5.193, 6.048], [5.246, 6.572, 5.686], [1.819, 4.564, 6.413], [3.706, 1.594, 13.085], [4.248, 5.209, 7.706], [1.914, 3.901, 14.259], [0.348, 3.399, 10.562], [9.2, 2.207, 13.355], [9.251, 3.524, 10.996], [0.328, 7.123, 9.009], [5.953, 7.569, 11.163], [10.058, 8.229, 12.74], [1.172, 4.685, 11.128], [0.644, 3.569, 8.917], [4.739, 2.2, 7.762], [10.146, 8.079, 6.635], [4.772, 8.794, 7.024], [7.544, 7.899, 11.041], [6.522, 4.073, 8.097], [7.016, 1.912, 6.485], [3.622, 9.763, 9.202], [6.17, 6.789, 8.144], [7.627, 1.395, 11.475], [5.922, 2.996, 7.006], [5.887, 7.631, 6.771], [7.936, 0.444, 10.215], [8.675, 8.676, 7.118], [2.717, 2.888, 13.247], [8.685, 10.321, 7.167], [0.706, 1.93, 11.233], [0.257, 4.085, 6.31], [2.465, 3.141, 6.934], [6.645, 8.057, 14.755], [2.119, 8.528, 7.453], [7.323, 1.287, 8.934], [10.026, 3.853, 7.763], [3.101, 0.407, 6.866], [5.366, 3.873, 5.746], [4.897, 6.351, 11.487], [0.922, 7.451, 7.515], [6.304, 3.172, 14.076], [5.28, 6.173, 13.073], [9.201, 5.213, 8.164], [1.718, 5.954, 12.009], [5.261, 5.328, 10.22], [3.167, 1.871, 7.614], [7.318, 8.254, 6.281], [9.643, 2.354, 23.125], [8.288, 9.358, 24.585], [3.038, 5.854, 24.595], [8.288, 5.853, 24.587], [9.656, 5.852, 23.118], [6.987, 4.101, 24.224], [9.656, 9.355, 23.116], [9.302, 5.893, 20.964], [7.133, 2.388, 20.772], [3.873, 7.941, 18.636], [1.741, 7.603, 24.225], [6.993, 7.604, 24.216], [1.57, 5.687, 20.461], [8.23, 0.618, 22.635], [5.838, 2.356, 24.653], [0.206, 2.165, 18.5], [7.827, 7.57, 20.534], [2.98, 4.096, 22.644], [6.896, 4.044, 18.689], [1.734, 0.606, 24.232], [5.975, 9.546, 17.104], [4.084, 9.282, 20.901], [0.278, 1.081, 16.759], [2.909, 4.248, 15.512], [5.393, 9.434, 19.119], [0.586, 2.354, 24.655], [5.509, 4.101, 22.84], [5.459, 2.264, 19.261], [2.65, 3.955, 20.518], [4.404, 5.854, 23.123], [0.26, 4.101, 22.842], [5.848, 5.859, 24.645], [1.535, 9.278, 20.872], [1.522, 2.31, 20.649], [2.992, 7.606, 22.641], [5.508, 0.608, 22.84], [4.392, 2.355, 23.132], [4.162, 2.278, 21.014], [2.718, 0.591, 20.499], [6.414, 7.608, 19.017], [5.849, 9.352, 24.646], [9.733, 3.827, 19.531], [5.519, 7.605, 22.829], [4.102, 7.086, 15.592], [6.987, 0.607, 24.224], [6.768, 5.765, 20.584], [4.403, 9.356, 23.124], [0.151, 9.383, 19.471], [3.03, 2.357, 24.613], [2.787, 7.582, 20.445], [8.231, 4.095, 22.636], [7.991, 4.19, 20.477], [0.597, 5.857, 24.649], [9.309, 9.377, 21.046], [3.037, 9.357, 24.597], [4.23, 3.995, 19.236], [0.26, 0.608, 22.841], [2.979, 0.618, 22.646], [5.354, 5.867, 18.904], [1.131, 6.648, 16.331], [1.735, 4.101, 24.231], [8.28, 2.356, 24.604], [4.135, 6.066, 20.812], [0.27, 7.604, 22.832], [3.47, 5.658, 17.683], [8.243, 7.606, 22.631], [7.895, 0.473, 20.556], [10.434, 5.948, 19.223], [6.753, 9.327, 20.752], [0.596, 9.351, 24.648], [4.139, 0.656, 19.054], [8.73, 8.368, 16.745], [0.643, 7.198, 12.016], [7.759, 4.334, 16.766], [8.02, 5.721, 15.198], [8.272, 0.37, 15.386], [1.749, 5.343, 13.518], [6.112, 5.76, 16.923], [7.445, 2.872, 15.257], [9.244, 2.877, 16.986], [9.375, 5.58, 17.477], [9.635, 6.802, 15.823], [9.46, 0.747, 19.358], [5.022, 2.746, 17.304], [2.725, 7.356, 16.957], [6.654, 0.628, 18.989], [1.789, 3.583, 18.419], [5.727, 6.325, 14.95], [0.468, 0.621, 14.482], [7.375, 9.322, 15.945], [3.355, 3.592, 17.207], [1.919, 0.422, 15.656], [2.707, 1.855, 16.571], [2.322, 9.214, 16.42], [1.406, 0.407, 18.92], [10.166, 7.991, 14.332], [3.149, 0.484, 14.158], [1.342, 7.632, 18.803], [9.606, 1.877, 15.211]]}, "structure_after_r2SCAN": {"cell_angstrom": [10.5, 10.5, 30.0], "elements": "O Si O O O O Si O O O Si O O O Si O O Si O Si O Si O O O Si O Si Si O Si Si O O O O Si O O O O O Si O O O O O Si Si Si Si O O O O O O O O Si O O Si Si Si O O Si O Si O Hf O O O Hf Hf Hf O O O Hf Hf O O O Hf Hf O O Hf O O O O Hf O O Hf Hf Hf O O O O O O Hf O Hf O O O O O Hf O Hf Hf O Hf O Hf O O O O O O Hf O Hf O O O O O Hf Hf O O O O O Sn O O O O O O O Sn O O Ta O O Ta O Ta Ta Ta O O O O O O Ta", "tags": "101011110110010110111010100010111101110000100001001010100100000101101100222222211122122112121111122112221122211121212121212121212211221212111211111111111111111111111111111", "positions_angstrom": [[5.669, 4.382, 14.678], [9.276, 6.598, 9.062], [1.602, 10.153, 10.58], [2.996, 5.014, 5.345], [5.339, 2.056, 13.417], [7.431, 9.436, 10.384], [8.36, 2.746, 11.981], [10.283, 9.861, 12.239], [1.563, 6.036, 7.076], [8.341, 6.54, 10.391], [0.266, 0.383, 11.07], [9.256, 2.443, 7.63], [2.486, 1.594, 9.07], [8.494, 8.044, 12.293], [8.118, 1.306, 7.519], [9.564, 0.408, 9.979], [3.223, 6.519, 11.382], [5.619, 5.34, 8.616], [3.719, 0.954, 11.498], [2.941, 0.42, 10.131], [7.213, 3.68, 12.626], [3.418, 9.474, 7.6], [9.768, 7.601, 18.878], [8.483, 7.932, 8.544], [0.699, 3.25, 14.613], [4.455, 5.193, 6.048], [5.246, 6.572, 5.686], [1.819, 4.564, 6.413], [3.806, 1.686, 12.981], [4.248, 5.209, 7.706], [2.014, 3.933, 13.999], [0.362, 3.43, 10.529], [9.3, 2.198, 13.168], [9.254, 3.539, 10.872], [0.328, 7.123, 9.009], [5.943, 7.588, 11.107], [10.072, 8.292, 12.631], [1.144, 4.747, 11.069], [0.644, 3.569, 8.917], [4.739, 2.2, 7.762], [10.146, 8.079, 6.635], [4.772, 8.794, 7.024], [7.538, 7.905, 10.982], [6.522, 4.073, 8.097], [7.016, 1.912, 6.485], [3.622, 9.763, 9.202], [6.17, 6.789, 8.144], [7.613, 1.407, 11.444], [5.922, 2.996, 7.006], [5.887, 7.631, 6.771], [7.943, 0.449, 10.196], [8.675, 8.676, 7.118], [2.869, 3.019, 12.945], [8.685, 10.321, 7.167], [0.736, 1.974, 11.204], [0.257, 4.085, 6.31], [2.465, 3.141, 6.934], [6.818, 7.947, 14.475], [2.119, 8.528, 7.453], [7.323, 1.287, 8.934], [10.026, 3.853, 7.763], [3.101, 0.407, 6.866], [5.366, 3.873, 5.746], [4.876, 6.375, 11.39], [0.922, 7.451, 7.515], [6.408, 3.164, 13.949], [5.259, 6.08, 12.935], [9.201, 5.213, 8.164], [1.72, 6.039, 11.889], [5.252, 5.308, 10.197], [3.167, 1.871, 7.614], [7.318, 8.254, 6.281], [9.888, 2.319, 22.744], [8.533, 9.323, 24.205], [3.283, 5.819, 24.215], [8.533, 5.818, 24.206], [9.901, 5.818, 22.738], [7.232, 4.066, 23.844], [9.901, 9.32, 22.736], [9.53, 5.814, 20.594], [7.325, 2.342, 20.467], [4.244, 7.852, 18.362], [1.986, 7.568, 23.845], [7.238, 7.569, 23.836], [1.815, 5.76, 20.31], [8.475, 0.583, 22.254], [6.083, 2.321, 24.273], [0.579, 2.163, 18.165], [8.171, 7.538, 20.117], [3.225, 4.061, 22.264], [7.195, 3.744, 18.272], [1.978, 0.571, 23.852], [6.134, 9.544, 16.734], [4.352, 9.274, 20.553], [0.245, 0.774, 16.591], [3.046, 4.214, 15.238], [5.702, 9.426, 18.773], [0.831, 2.319, 24.274], [5.754, 4.067, 22.46], [5.682, 2.244, 18.832], [2.929, 4.024, 20.17], [4.649, 5.819, 22.742], [0.505, 4.066, 22.461], [6.093, 5.824, 24.264], [1.782, 9.251, 20.537], [1.844, 2.302, 20.084], [3.237, 7.571, 22.26], [5.753, 0.573, 22.46], [4.637, 2.32, 22.751], [4.414, 2.259, 20.621], [3.012, 0.553, 20.106], [6.777, 7.652, 18.617], [6.094, 9.318, 24.266], [9.983, 3.717, 19.268], [5.764, 7.571, 22.448], [4.243, 7.125, 15.348], [7.232, 0.572, 23.843], [7.023, 5.727, 20.069], [4.648, 9.321, 22.744], [0.411, 9.359, 19.126], [3.274, 2.322, 24.233], [3.04, 7.576, 20.137], [8.476, 4.06, 22.256], [8.199, 4.114, 20.086], [0.842, 5.823, 24.268], [9.544, 9.318, 20.662], [3.282, 9.322, 24.216], [4.483, 4.03, 18.884], [0.505, 0.573, 22.461], [3.224, 0.583, 22.265], [5.526, 6.045, 18.556], [1.27, 6.647, 16.047], [1.98, 4.066, 23.851], [8.525, 2.321, 24.224], [4.372, 6.019, 20.5], [0.516, 7.57, 22.451], [3.654, 5.706, 17.383], [8.488, 7.571, 22.251], [8.16, 0.484, 20.172], [10.785, 5.737, 18.918], [7.047, 9.318, 20.381], [0.841, 9.316, 24.267], [4.415, 0.593, 18.669], [8.816, 8.324, 16.535], [0.656, 7.282, 11.899], [8.012, 4.263, 16.475], [8.275, 5.602, 14.928], [8.44, 0.3, 15.028], [1.789, 5.426, 13.396], [6.321, 5.765, 16.687], [7.542, 2.781, 15.104], [9.55, 2.843, 16.66], [9.542, 5.516, 17.25], [9.759, 6.769, 15.625], [9.841, 0.791, 19.153], [4.976, 2.67, 16.932], [2.833, 7.38, 16.693], [6.945, 0.635, 18.589], [1.825, 4.075, 18.232], [5.822, 6.303, 14.75], [0.712, 0.61, 14.304], [7.541, 9.266, 15.608], [3.447, 3.734, 16.972], [1.996, 0.482, 15.656], [2.348, 2.094, 16.774], [2.512, 9.228, 16.19], [1.741, 0.277, 18.524], [10.207, 8.071, 14.22], [3.296, 0.793, 14.271], [1.715, 7.594, 18.458], [9.758, 1.784, 14.966]]}, "run_times": ["melt and quench of 2 cells with the learned potential PET-MAD, 64 runs (171 atoms): 2,475 to 5,397 s each on 4 vCPUs (AMD EPYC, Intel Xeon).", "r²SCAN relaxation, 128 runs (171 atoms): 139 to 2,448 s each on 16 vCPUs (AMD EPYC, Intel Xeon).", "HSE06 single point, 4 runs (171 atoms): 484 to 1,053 s each on 16 vCPUs (AMD EPYC, Intel Xeon)."]}